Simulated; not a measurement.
{"formula": "YTiSi", "space_group": "P4/nmm", "property": "vacancy", "of": {"defect": "Y vacancy", "charge": 0}, "method": {"name": "r²SCAN supercell, relaxed in a fixed cell", "program": "dft", "known_error": "In 25 pure metals the vacancy's energy was 0.3 eV from the measured one on average and up to 1.1 eV off; no alloy or metallic compound was checked, and of magnetic compounds only two oxides, whose O vacancies were 0.3 and 0.9 eV too high."}, "notes": ["It is in a ferromagnetic supercell of 48 atoms that repeats every 11.1 Å.", "In the compound the chemical potential of Y is at most its element's, and wherever it is lower, the vacancy costs less by as much.", "The remaining notes are on the crystal's structure and ground state.", "r²SCAN can give a metal moments that are too large, or that the real one lacks, and can choose the wrong order."], "structure": {"origin_choice": 2, "cell": {"a": 4.021, "c": 7.678}, "sites": [["Y", "2c", 0.25, 0.25, 0.3485], ["Ti", "2a", 0.75, 0.25, 0], ["Si", "2c", 0.25, 0.25, 0.7644]], "relaxed_in": "r²SCAN", "starting_structure": "a calculated one from the Materials Project"}, "values": {"formation_energy_with_its_atom_put_in_its_element_eV": 3.67, "the_same_with_no_atom_moved_eV": 3.79, "element_as": "hcp Y (space group P6_3/mmc, ferromagnetic in r²SCAN, unlike the real metal; the moments lower that metal by about 40 meV per Y atom)", "change_of_net_moment_muB": 3.3}, "ground_state": {"method": "r²SCAN", "program": "dft", "energy_above_hull_meV_per_atom": 0, "magnetic_order": "ferromagnetic"}, "notes_on_the_results": {"notes": ["Relaxing moves the nearest atoms: 5 Si by 0.06 Å outwards on average; 4 Ti by 0.03 Å inwards.", "A learned potential (PET-OMat) gave DFT its first guess, and found no other low minimum by pushing the atoms around this vacancy."]}, "run_times": {"this_property": ["The learned potential PET-OMat, relaxations of a supercell with a vacancy (47 atoms, 1 defect position): 27 s on 16 vCPUs (AMD EPYC).", "r²SCAN relaxation in a fixed cell, 2 runs (16 k-points, spin-polarised): 31 s (48 atoms, 4 steps) and 37 s (47 atoms, 5 steps) on 16 vCPUs (AMD EPYC).", "r²SCAN single point, 2 runs (6 atoms, spin-polarised): 10 s (128 k-points) and 40 s (1,152 k-points) on 4 vCPUs (AMD EPYC).", "r²SCAN single point, 2 runs (47 atoms, spin-polarised): 27 s (16 k-points) and 2.4 min (144 k-points) on 16 vCPUs (AMD EPYC).", "Together these used 74 vCPU-minutes.", "Its runs, timed or not, include those on the perfect crystal, but not any shared ones behind its element's energy."]}}